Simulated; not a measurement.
{"formula": "TaRhPd2", "space_group": "P4/mmm", "property": "relaxed structure and formation energy", "method": {"name": "r²SCAN", "program": "dft", "known_error": "On alloys and other crystals with few anions or none in our tests, it missed measured formation enthalpies by 0.05 eV per atom and volumes by 1.5% on average. Its competing phases and elements may have used any of our builds. Put on one zero, their energies agreed within 0.13 meV per atom in nine of ten, but about one magnetic run in fifty ended in another state."}, "notes": ["A learned potential took the relaxation's first steps, and DFT finished it. No distortion of lower symmetry was looked for, except any that an order of spins or orbitals brings, so the crystal may be unstable against one.", "The values with spin–orbit coupling rest on a further run, with no atom moved. All the others leave it out.", "The hull is built from a list of measured and predicted phases of these elements, in the same method. Most of those were relaxed by a learned potential and then loosely by DFT, which in a few left the potential's cell as it was.", "In our tests the cohesive energies of 22 transition metals missed by 0.4 eV per atom on average, and a compound carries its elements' errors in proportion.", "The states at the Fermi level are averaged over about 0.1 eV.", "The formation energy is relative to bcc Ta, fcc Rh and fcc Pd (ferromagnetic in r²SCAN, unlike the real metal; the moments lower that metal by about 10 meV per Pd atom).", "Our list of phases has no other structure of this formula, so none was compared."], "values": {"formation_energy_eV_per_atom": -0.51, "energy_above_hull_meV_per_atom": 27, "cohesive_energy_eV_per_atom": 5.91, "band_gap_eV": 0.0, "states_at_fermi_level_per_eV_per_atom": 0.14, "unenhanced_sommerfeld_coefficient_mJ_per_K2_per_mol_of_atoms": 0.34, "density_g_per_cm3": 13.81, "volume_Å3_per_atom": 14.93, "magnetic_order": "none", "formation_energy_with_spin_orbit_eV_per_atom": -0.513, "band_gap_with_spin_orbit_eV": 0.0, "states_at_fermi_level_with_spin_orbit_per_eV_per_atom": 0.14, "dimensions_of_bonding": 3, "is_polar": false, "nearest_neighbours_Å": {"Pd–Pd": 2.71, "Ta–Rh": 2.71}, "neighbours": {"Ta": "4 Rh at 2.71 Å and 8 Pd at 2.79 Å [cuboctahedron]", "Rh": "4 Ta at 2.71 Å and 8 Pd at 2.79 Å [cuboctahedron]", "Pd": "4 Pd at 2.71 Å, 4 Ta at 2.79 Å and 4 Rh at 2.79 Å [cuboctahedron]"}, "shortest_distances_of_other_pairs_Å": {"Ta–Ta": 3.84, "Rh–Rh": 3.84}, "lowest_mixture_of_other_formulas": [{"formula": "TaPd3", "space_group": "I4/mmm", "share_of_atoms": 0.667, "formation_energy_eV_per_atom": -0.481, "structure_is_from": "the Materials Project"}, {"formula": "TaRh3", "space_group": "Pm-3m", "share_of_atoms": 0.333, "formation_energy_eV_per_atom": -0.649, "structure_is_from": "the Materials Project"}], "energy_above_that_mixture_meV_per_atom": 27}, "structure": {"cell": {"a": 3.836, "c": 4.057}, "sites": [["Ta", "1a", 0, 0, 0], ["Rh", "1c", 0.5, 0.5, 0], ["Pd", "2e", 0, 0.5, 0.5]], "relaxed_in": "r²SCAN", "before_relaxation": {"source": "a calculated one from the Alexandria database", "space_group": "P4/mmm", "cell": {"a": 3.871, "c": 4.09}, "sites": [["Ta", "1a", 0, 0, 0], ["Rh", "1c", 0.5, 0.5, 0], ["Pd", "2e", 0, 0.5, 0.5]]}}, "notes_on_the_results": {"notes": ["No lower state came from starting with parallel spins."]}, "run_times": {"relaxation_and_ground_state": ["The learned potential PET-MAD, first guess at the structure, which DFT may not use (4 atoms): 11 s on 4 vCPUs (Intel Xeon).", "r²SCAN single point, 4 runs (4 atoms): from 6 s (588 k-points, light settings) to 8 s (588 k-points, spin-polarised, light settings) on 4 vCPUs (AMD EPYC), summing to 29 s.", "r²SCAN relaxation (4 atoms, 588 k-points, 5 steps): 10 s on 4 vCPUs (AMD EPYC).", "r²SCAN relaxation (4 atoms, 3,528 k-points, 4 steps): 8 s on 16 vCPUs (AMD EPYC).", "r²SCAN single point with band energies (4 atoms, 700 k-points, bands at 307 k-points): 11 s on 4 vCPUs (AMD EPYC).", "r²SCAN single point with density of states (4 atoms, 2,662 k-points): 16 s on 4 vCPUs (AMD EPYC).", "r²SCAN+SOC single point with density of states (4 atoms, 2,662 k-points): 23 s on 16 vCPUs (AMD EPYC).", "Together these used 13 vCPU-minutes."]}}